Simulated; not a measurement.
{"subject": "Diffusion of one Mo adatom on Cu(111) with Ga in a quarter of its top layer", "series": ["Adatoms on Cu(111) with Ga in a quarter of its top layer, in which the adatom changes", "Mo adatoms on Cu(111), with a solute in a quarter of its top layer, in which the solute changes"], "substrate": "The cell has Cu₆₀Ga₄ and one adatom, in 10.07 × 10.07 Å at 60°, and is 21.7 Å high. It was cut from the fcc crystal (a = 3.561 Å in r²SCAN+rVV10), with close-packed rows along x, and its lowest 32 atoms are held. The added element's arrangement is a chosen model, p(2×2), and wasn't compared with others, such as mixed, clustered or misfitted ones. The clean slab was relaxed in each semilocal method, also from one random shake, which found nothing lower by over 0.02 eV. No other reconstruction was tried, whatever the real face does.", "method": {"r²SCAN+rVV10": "Plane-wave PAW in the DFT code, with a cutoff of 450 eV (the middle of a smooth one), 3 × 3 k-points centred on Γ, Gaussian smearing of 0.15 eV extrapolated to zero, and a dipole correction. Spin is collinear, with a free moment. Each site and saddle is converged to 0.03 eV/Å on DFT's own forces, and each saddle's DFT curvature along its path is negative or nearly zero, unless a doubt says otherwise. Forces had an SCF tolerance of 1e-6 eV an atom, which is looser than the default. Each energy had the default, and the program's search for lower electronic states.", "PBEsol": "Converged in the same way at its own lattice constant (+0.1%), with a cutoff of 420 eV. Its points began at r²SCAN+rVV10's, and it had no search of its own for other sites or paths.", "RPBE": "Converged in the same way at its own lattice constant (+3.2%), with a cutoff of 420 eV. Its points began at r²SCAN+rVV10's, and it had no search of its own for other sites or paths.", "search": "The learned potential PET-MAD-S v1.6.0 and then PET-OMat-S v1.0.0, corrected to this case's 21 r²SCAN+rVV10 points, proposed the structures. From 10 unlike places it found 3 sites and traced 2 paths between sites, and 6 exchanges with one surface atom, of which DFT followed the lowest if it came within about 0.6 eV of the hops. Every energy here is DFT's, but which sites a saddle joins, and the stability of each point in other directions, rest on that corrected potential. An exchange that DFT didn't follow can still end far below the adatom's lowest site.", "left_out": "The energies have no zero-point or thermal part, and no spin–orbit coupling. The cell is neutral, and the surface has no defects but those named."}, "known_errors": ["No measurement on a strained, capped, alloyed or partly covered metal was compared. Against 87 measured barriers on flat faces, mostly of metals, r²SCAN+rVV10's median error is 26% (0.08 eV), more often too high than too low, which misses our mark of 20%. Between cases that share an adatom or a substrate and differ by over 0.1 eV, it has the right order in 169 of 186 pairs, with a mean error of 47% of the mean difference. The measurements have errors too, and those of different laboratories sometimes differ severalfold. On the 67 that all three have, the median errors are 25% in r²SCAN+rVV10, 26% in PBEsol and 19% in RPBE.", "Against 26 measured adsorption energies of metal atoms, nearly all on metals, r²SCAN+rVV10's median error is 26% (0.53 eV; always guessing the measured median gives 15%), and it binds too strongly in 21. That misses our mark of 10%.", "A harder search from other starts, begun on another potential, was made for 24 random cases of this sort. It changed none of 31 barriers by over 0.03 eV, and 2 more had a value in only one of the searches. Rearranged structures are only met by chance, and it met one over 0.1 eV below the usual search's lowest in 1 of those cases. In one its lowest site was 1.6 eV (20%) higher.", "In 15 random cases on flat metals, two more layers with a finer k-mesh and more vacuum changed barriers by a mean of 0.01 eV (2% of their mean size) and at most 0.03 eV, and adsorption energies by a mean of 0.04 eV (1% or less of their mean size) and at most 0.14 eV. In 1 case the larger cell gave no barrier. In one more the two cells' lowest sites were unlike structures, 2.8 eV apart.", "In 11 random cases on flat metals, a wider cell changed barriers by a mean of 0.01 eV (3% of their mean size) and at most 0.07 eV, and adsorption energies by a mean of 0.04 eV (1% of their mean size) and at most 0.11 eV. In one more the two cells' lowest sites were unlike structures, 1.1 eV apart."], "meanings": "An adsorption energy is from the clean slab and the free atom, and is negative where the atom binds. A barrier for hopping is the highest saddle on the lowest route that was found from the adatom's lowest site to a copy of it, less that site's energy. A structure counts as rearranged, and not as a site, if an atom of the slab has left its place, or if the adatom lies over 2 Å below where it would touch the slab from above (by covalent radii).", "energies_eV": {"barrier for hopping, in the easiest direction": {"r²SCAN+rVV10": 0.104, "PBEsol": 0.119, "RPBE": 0.087}, "adsorption energy": {"r²SCAN+rVV10": -2.437, "PBEsol": -2.868, "RPBE": -1.983}}, "agreement_between_methods": ["The barrier for hopping spans 0.032 eV among these 3 methods, or 31% of their mean size.", "The adsorption energy spans 0.885 eV among these 3 methods, or 36% of their mean size.", "They agree on the sign of each energy that more than one of them gives."], "rates_per_second": {"about": "At 25, 100, 250 and 400 °C, for crossing one copy of that saddle from the site that its barrier counts from, by transition-state theory with no tunnelling or recrossing. Every method takes r²SCAN+rVV10's prefactors, which treat the adatom alone, on a held slab, as a quantum harmonic oscillator. The prefactors haven't been checked against measurements, and an error of 0.1 eV in a barrier changes a rate 49-fold at 25 °C and 5.6-fold at 400 °C.", "hopping, in the easiest direction": {"prefactor": "9.1e11, 9.1e11, 9.1e11, 9.1e11 (from vibrations of 1.1, 2.1 and 4.1 THz at the site, and 2.4 and 4.2 THz across the saddle)", "note": "The barrier is under 3 kT from 100 °C in RPBE, and from 250 °C in r²SCAN+rVV10 and PBEsol. The motion is then no longer by separate hops, and the rate is only a scale.", "r²SCAN+rVV10": "1.6e10, 3.6e10, 9.1e10, 1.5e11", "PBEsol": "8.9e9, 2.3e10, 6.5e10, 1.2e11", "RPBE": "3.1e10, 6.1e10, 1.3e11, 2.0e11", "fastest_over_slowest": "3.5, 2.7, 2, 1.7"}}, "routes_in_r²SCAN+rVV10": {"barrier for hopping, in the easiest direction": "Routes of this height span the whole plane. On the corrected potential one of them has 3 moves, of 2.5, 0.5 and 2.5 Å, and advances by (-5.0, 0.0) Å."}, "sites_and_saddles_in_r²SCAN+rVV10": {"lowest site": {"place": "a bridge", "nearest_neighbours_A": "2 Cu at 2.54, 1 Cu at 2.86, 1 Ga at 2.89", "height_over_the_clean_slab's_outermost_atom_A": 1.91, "most_displaced_atom_of_the_slab": "Ga, by 0.11 Å", "adatom's_Bader_charge_e": 0.41, "adatom's_Hirshfeld_moment_muB": 4.1, "cell's_moment_muB": 3.62, "change_in_the_work_function_eV": -0.85, "atoms_around_the_adatom_A": "Mo 0.00 0.00 0.00; Cu 0.75 1.09 -2.17; Cu -0.58 -1.20 -2.16; Cu -1.76 1.01 -2.00; Ga 1.96 -1.14 -1.79; Ga -0.54 3.23 -1.87; Ga -3.07 -1.15 -1.88; Cu 3.25 1.03 -2.08; Cu 0.72 -3.34 -2.08"}, "saddle of the hop": {"energy_over_the_lowest_site_eV": 0.104, "place": "0.4 Å from a bridge", "nearest_neighbours_A": "1 Cu at 2.47, 1 Ga at 2.62, 1 Cu at 2.91", "height_over_the_clean_slab's_outermost_atom_A": 1.92, "most_displaced_atom_of_the_slab": "Cu, by 0.19 Å", "adatom's_Bader_charge_e": 0.39, "adatom's_Hirshfeld_moment_muB": 4.1, "cell's_moment_muB": 3.61, "change_in_the_work_function_eV": -0.87, "adatom's_rough_share_of_the_motion_along_the_path": 0.97, "atoms_around_the_adatom_A": "Mo 0.00 0.00 0.00; Cu -0.56 0.84 -2.26; Ga 0.80 -1.51 -1.99; Cu 1.97 0.73 -2.01; Cu -1.72 -1.40 -2.02; Cu 0.76 2.93 -2.06; Cu -3.03 0.74 -2.06; Ga -1.77 2.95 -1.89; Cu 3.30 -1.44 -2.10"}, "other site 1": {"energy_over_the_lowest_site_eV": 0.009, "place": "0.3 Å from an fcc hollow (above no atom of the second layer)", "nearest_neighbours_A": "2 Cu at 2.56, 1 Cu at 2.68", "height_over_the_clean_slab's_outermost_atom_A": 1.89, "most_displaced_atom_of_the_slab": "Ga, by 0.12 Å", "adatom's_Bader_charge_e": 0.42, "adatom's_Hirshfeld_moment_muB": 4.13, "cell's_moment_muB": 3.65, "change_in_the_work_function_eV": -0.82, "atoms_around_the_adatom_A": "Mo 0.00 0.00 0.00; Cu 1.07 -0.89 -2.14; Cu -0.24 1.38 -2.14; Cu -1.49 -0.86 -2.06; Ga 2.27 1.31 -1.78; Ga -0.23 -3.04 -1.84; Ga -2.75 1.33 -1.84"}, "other site 2": {"energy_over_the_lowest_site_eV": 0.011, "place": "an hcp hollow (above an atom of the second layer)", "nearest_neighbours_A": "3 Cu at 2.60", "height_over_the_clean_slab's_outermost_atom_A": 1.93, "most_displaced_atom_of_the_slab": "Ga, by 0.07 Å", "adatom's_Bader_charge_e": 0.42, "adatom's_Hirshfeld_moment_muB": 4.18, "cell's_moment_muB": 3.74, "change_in_the_work_function_eV": -0.85, "atoms_around_the_adatom_A": "Mo 0.00 0.00 0.00; Cu 1.28 0.74 -2.14; Cu 0.00 -1.49 -2.14; Cu -1.29 0.74 -2.13; Ga 2.51 -1.45 -1.86; Ga 0.00 2.90 -1.86; Ga -2.52 -1.45 -1.87; Cu 0.00 0.00 -4.19"}}, "clean_surface": {"work_function_eV": {"r²SCAN+rVV10": 4.85, "PBEsol": 4.81, "RPBE": 4.5}, "top_layer's_d_band_centre_from_the_Fermi_level_eV": {"r²SCAN+rVV10": {"Cu": -2.8}}}, "free_atom": {"moment_muB": {"r²SCAN+rVV10": 6.0, "PBEsol": 6.0, "RPBE": 6.0}}, "run_times": ["r²SCAN+rVV10 relaxation of a bulk metal in the DFT code (1 atoms): 8 s on 8 vCPUs (AMD EPYC).", "r²SCAN+rVV10 relaxation of a clean slab (64 atoms): 292 s on 16 vCPUs (AMD EPYC).", "search for sites and paths on the learned potential PET-MAD-S v1.6.0 (65 atoms): 432 s on 8 vCPUs (AMD EPYC).", "r²SCAN+rVV10 single points that steer the search in the DFT code, 7 runs (65 atoms): 78 to 417 s each on 16 vCPUs (AMD EPYC, Intel Xeon, Intel Xeon 6975P-C).", "search for sites and paths on the learned potential PET-OMat-S v1.0.0, corrected to the DFT points so far, 4 runs (65 atoms): 99 to 276 s each on 8 vCPUs (AMD EPYC).", "r²SCAN+rVV10 points that settle a minimum, and its search for lower states, in the DFT code, 3 runs (65 atoms): 229 to 768 s each on 16 vCPUs (AMD EPYC, Intel Xeon).", "r²SCAN+rVV10 points that settle a saddle, and its search for lower states, in the DFT code, 2 runs (65 atoms): 560 to 1,027 s each on 16 vCPUs (Intel Xeon).", "r²SCAN+rVV10 single point of a clean slab, with the search for lower states, in the DFT code (64 atoms): 508 s on 16 vCPUs (AMD EPYC).", "r²SCAN+rVV10 states of a free atom in the DFT code (1 atoms): 25 s on 8 vCPUs (AMD EPYC).", "r²SCAN+rVV10 single points for the adatom's vibrations in the DFT code, 2 runs (65 atoms): 331 to 1,215 s each on 16 vCPUs (AMD EPYC, Intel Xeon).", "PBEsol relaxation of a bulk metal in the DFT code (1 atoms): 7 s on 8 vCPUs (AMD EPYC).", "PBEsol relaxation of a clean slab, 2 runs (64 atoms): 46 to 357 s each on 16 vCPUs (Intel Xeon).", "PBEsol single point of a clean slab, with the search for lower states, in the DFT code (64 atoms): 435 s on 16 vCPUs (Intel Xeon).", "PBEsol states of a free atom in the DFT code (1 atoms): 10 s on 8 vCPUs (AMD EPYC).", "PBEsol points that settle a minimum, and its search for lower states, in the DFT code, 3 runs (65 atoms): 186 to 780 s each on 16 vCPUs (AMD EPYC, Intel Xeon).", "PBEsol points that settle a saddle, and its search for lower states, in the DFT code, 2 runs (65 atoms): 298 to 422 s each on 16 vCPUs (AMD EPYC).", "RPBE relaxation of a bulk metal in the DFT code (1 atoms): 6 s on 8 vCPUs (AMD EPYC).", "RPBE relaxation of a clean slab, 2 runs (64 atoms): 30 to 392 s each on 16 vCPUs (AMD EPYC, Intel Xeon).", "RPBE single point of a clean slab, with the search for lower states, in the DFT code (64 atoms): 255 s on 16 vCPUs (AMD EPYC).", "RPBE states of a free atom in the DFT code (1 atoms): 9 s on 8 vCPUs (AMD EPYC).", "RPBE points that settle a minimum, and its search for lower states, in the DFT code, 3 runs (65 atoms): 282 to 300 s each on 16 vCPUs (AMD EPYC, Intel Xeon).", "RPBE points that settle a saddle, and its search for lower states, in the DFT code, 2 runs (65 atoms): 232 to 553 s each on 16 vCPUs (AMD EPYC, AMD EPYC 9755)."]}